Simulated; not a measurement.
{"step": "TiNF2* + H* → TiNF* + HF*", "face": "TiN(100)", "about": "Part of a network of reactions for the thermal atomic layer deposition of TiN on itself. The slab was cut from the crystal at rev-vdW-DF2's lattice (a = 4.230 Å), and is 6.4 Å thick, with its lowest 50% of atoms held and N and Ti outermost. In rev-vdW-DF2 it had the lowest surface energy of 6 endings with the film's own formula, of 6 low-index faces that aren't polar, each in its smallest cell. In rev-vdW-DF2's tests of this slab with Cl, CO and an adatom, a finer k-mesh than the energies' moved an energy of adsorption by up to 0.03 eV (1.4%), a wider cell (where the site was the same) by 0.010 eV (0.5%), and more held layers by 0.12 eV (6.2%), where the percentages are of those energies' mean size. Its low work function can bring the program's warning of density in the vacuum, but 7.5 Å more vacuum moved the energies of NH₃, NH₂ and Br by under 0.001 eV (0.1% of their binding). Vibrations are taken on a rigid slab, so by the reduced mass the stretch of a bond to one of its N, other than H's, can be a quarter or more too low.", "method": "Plane-wave PAW DFT in our DFT code. rev-vdW-DF2 made the structures and vibrations, from starts that learned potentials proposed, and r²SCAN+rVV10, optB88-vdW and RPBE are single points on those structures. optB88-vdW is close kin to rev-vdW-DF2, so their agreement shows little, and RPBE has no dispersion, so it binds large fragments too weakly. A star marks what is adsorbed. Each fragment is alone in its cell on a clean face, where a film that grows is crowded and rough. Energies are electronic, with no zero-point energy unless they say so. The slab is Ti48N48, with its lowest 48 atoms held, in a cell of 1.07 nm² by 22.5 Å, with a dipole correction. Its k-mesh is 2×2 shifted for structures and 3×3 for energies, which are extrapolated from a Gaussian smearing of 0.2 eV. Each energy had a search for lower electronic states. rev-vdW-DF2's also tested for a magnet, and the other methods have spin only where it found one. Wavenumbers are with the slab held still, so by the reduced mass the stretch of a bond to one of its atoms is too low, by up to about half where that atom is much the lighter. Reactants and products are each at their lowest found, and apart, from runs that aren't among those timed here. Atoms count as bonded within 1.22 times the sum of their covalent radii plus 0.1 Å, and hollows of different stacking aren't told apart.", "search": "The learned potential PET-MAD began 18 scans and 40 guesses with the bonds half made, and refined the lowest, which it also tried at 24 other places. Another learned potential climbed from 32 copies of the lowest tops. DFT tried 4 of the lowest paths, and a lower one may exist. Moves between sites and conformers are taken to be faster than the step. One calculator jumped between all these structures, which is the likely cause of any warning on its trajectory's energy.", "known_errors": ["Against 15 barriers of small molecules on Ru, Rh, Ir and NiAl, derived from measurements (three are those of functionals that match molecular beams, one of them RPBE), the mean absolute error was 0.41 eV (46% of the mean size) in rev-vdW-DF2, 0.50 (55%) in r²SCAN+rVV10, 0.35 (39%) in optB88-vdW and 0.16 (18%) in RPBE. On average rev-vdW-DF2 put the 7 from the gas 0.56 eV (77%) too low, the 5 splittings on the surface 0.29 eV (31%) too low and the 3 recombinations 0.28 eV (22%) too high. In rev-vdW-DF2, 29 differences between them of over 0.2 eV (0.87 on average) were 58% off, and 86% had the right sign. So rev-vdW-DF2 missed our pass mark (0.2 eV and 25%, with differences under 50% off and 85% right in sign). RPBE met it. Trends between faces are barely tested. No measured case had a halogen, a precursor or a large ligand, or was on Mo or a silicide.", "In all 26 whole reactions that were checked against tabulated enthalpies (of metal halides, carbonyls and RuO₄), all four methods put the way from the gaseous precursor to the film too far uphill, by a mean 1.6 to 1.9 eV a molecule (47% to 57% of the mean size). Their spread doesn't show this error, and how it's shared among the steps is unknown.", "A random 162 steps were searched again on PET-MAD alone, about three times as hard and from another seed. In rev-vdW-DF2 its top was over 0.1 eV lower (about 14% of a typical barrier) in 24, and that much higher in 11. Only 10 of the lower ones were converged saddles that lead to the products, and those were at most 0.5 eV lower.", "As a test of the program alone, VASP made r²SCAN+rVV10 single points on the same structures for 1099 steps of smaller fragments without spin. Its barriers differed from our DFT code's by a mean 0.004 eV (0.6% of their mean size), and by at most 0.03."], "outcome": "The top is a saddle that was converged on DFT's forces, with a negative curvature along its mode. DFT relaxations from its two sides gave the structures before and after it. Those could stop at 0.05 eV/Å, so either may be a shelf and no true minimum.", "top_above_the_reactants_eV": {"rev-vdW-DF2": 2.17, "r²SCAN+rVV10": 2.35, "optB88-vdW": 2.27, "RPBE": 2.02, "range": "0.33 eV, 15% of their mean size (0.18 eV without RPBE)"}, "rates": {"about": "By transition-state theory, at kT/h over the highest in free energy of the top and the two sides, with no tunnelling, diffusion or count of equivalent paths. Where two fragments meet, a constant is per site, and is to be multiplied by both coverages. The adsorbate's atoms vibrate harmonically on a rigid slab, with imaginary modes and those under 50 cm⁻¹ raised to that, which understates the entropy of what is loosely bound.", "°C": [200, 300, 400], "forward": {"rev-vdW-DF2_zero_point_change_to_the_top_eV": 0.07, "rev-vdW-DF2_prefactor_over_the_top_at_300_°C_per_s": "3.4e+13", "log10_rate_constant_per_s": {"rev-vdW-DF2": [-10.3, -6.1, -3.2], "r²SCAN+rVV10": [-12.3, -7.8, -4.6], "optB88-vdW": [-11.5, -7.1, -4.0], "RPBE": [-8.8, -4.9, -2.1], "range": [3.5, 2.9, 2.5], "range_without_RPBE": [2.0, 1.7, 1.4]}}}, "in_rev-vdW-DF2": {"apart": {"TiNF2*": "Ti to 1 N and 4 Ti; F to 1 Ti (×2); N to 1 Ti", "H*": "H to 1 Ti", "TiNF*": "Ti to 1 N and 4 Ti; F to 1 Ti; N to 1 Ti"}, "along_the_path": {"before": {"eV_against_the_top_on_the_structures_mesh": -1.68, "parting_Ti1–F2_Å": 1.91, "forming_F2–H5_Å": 2.23, "bonded": "Ti to 1 N and 4 Ti; F to 1 Ti (×2); N to 1 Ti; H to 1 N"}, "top": {"eV_against_the_top_on_the_structures_mesh": 0.0, "parting_Ti1–F2_Å": 3.23, "forming_F2–H5_Å": 0.99, "bonded": "Ti to 1 N and 4 Ti; F to 1 Ti; N to 1 Ti"}, "after": {"eV_against_the_top_on_the_structures_mesh": -0.11, "parting_Ti1–F2_Å": 4.14, "forming_F2–H5_Å": 1.01, "bonded": "Ti to 1 N and 4 Ti; F to 1 Ti (×2); N to 1 Ti"}}, "at_the_top": {"bonds_to_the_slab_Å": {"Ti1–N(s)": [1.93], "Ti1–Ti(s)": [2.75, 2.88, 2.97, 3.16], "F3–Ti(s)": [2.12], "N4–Ti(s)": [1.83]}, "own_bonds_Å": {"Ti1–F3": 2.0, "Ti1–N4": 1.8, "F2–H5": 0.99}, "bader_charge_e": -0.63, "bader_charges_e": {"Ti1": 1.52, "F2": -0.77, "F3": -0.77, "N4": -1.25, "H5": 0.65}, "work_function_eV": {"clean": 3.17, "with_it": 4.12}, "d_band_centre_of_the_bonded_atoms_when_clean_eV": 0.79, "moment_of_the_cell_μB": 0.75, "largest_move_of_a_slab_atom_Å": 0.45, "wavenumbers_cm-1": "76i 58 77 146 175 188 192 254 294 458 613 744 790 867 2769", "structure_Å": "Ti1 0.00 0.00 1.92; F2 -1.20 -2.94 2.51; F3 -1.99 -0.09 2.06; N4 1.70 0.57 2.07; H5 -1.47 -2.58 1.63; Ti(s) -0.43 2.36 -0.13; Ti(s) -2.21 -0.19 -0.05; Ti(s) 0.47 -1.97 -0.13; Ti(s) 2.12 0.65 0.29; N(s) -0.01 0.19 0.01"}}, "notes": ["HF* has no energy, as it relaxed to F* + H*."], "doubts": ["Some of these results are doubtful; see the notes after them."], "notes_on_the_results": {"doubts": ["No minimum was found for HF on this face, so the barrier leaves out the products. With HF as a gas they lie 2.59 eV above the reactants in rev-vdW-DF2, and 0.43 eV above this top, so freeing it takes at least that much more."]}, "run_times": ["a search for a fragment's poses with the learned potential PET-MAD (100 atoms): 405 s on 16 vCPUs (AMD EPYC).", "a search for a step's saddles with the learned potential PET-MAD (101 atoms): 1,014 s on 16 vCPUs (Intel Xeon).", "rev-vdW-DF2 search for a saddle and its ends in our DFT code, with the learned potential PET-MAD choosing the steps, 2 runs (101 atoms): 1,151 to 4,156 s each on 16 vCPUs (Intel Xeon).", "rev-vdW-DF2 relaxation of a slab in our DFT code (96 atoms): 72 s on 16 vCPUs (Intel Xeon).", "rev-vdW-DF2 single point on a slab in our DFT code, with a search for lower electronic states, 2 runs (96 atoms): 50 to 317 s each on 16 vCPUs (AMD EPYC, Intel Xeon).", "r²SCAN+rVV10 single point on a slab in our DFT code, with a search for lower electronic states (96 atoms): 131 s on 16 vCPUs (AMD EPYC).", "optB88-vdW single point on a slab in our DFT code, with a search for lower electronic states (96 atoms): 105 s on 16 vCPUs (Intel Xeon).", "RPBE single point on a slab in our DFT code, with a search for lower electronic states (96 atoms): 47 s on 16 vCPUs (Intel Xeon).", "searches for saddles and their ends with a learned potential, and not DFT (101 atoms): 22 s on one shared H100.", "rev-vdW-DF2 single point on a slab in our DFT code, with a search for lower electronic states (101 atoms): 178 s on 32 vCPUs (AMD EPYC).", "r²SCAN+rVV10 single point on a slab in our DFT code, with a search for lower electronic states (101 atoms): 298 s on 32 vCPUs (AMD EPYC).", "optB88-vdW single point on a slab in our DFT code, with a search for lower electronic states (101 atoms): 248 s on 32 vCPUs (AMD EPYC).", "RPBE single point on a slab in our DFT code, with a search for lower electronic states (101 atoms): 160 s on 32 vCPUs (AMD EPYC).", "rev-vdW-DF2 force constants of an adsorbate by finite differences in our DFT code (101 atoms): 1,650 s on 16 vCPUs (Intel Xeon)."]}